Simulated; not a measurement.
{"material": "amorphous Al₂O₃ on InGaP₂", "family": "amorphous insulators on silicon, germanium and other cubic channels", "design": {"channel": "InGaP2", "host": "Al", "guest": null, "share": 0.5, "nitrogen": 0}, "what": "one periodic stack of amorphous Al₂O₃ and InGaP₂(001), with two interfaces", "formula": "Al62Ga24In24O105P40", "method": "A stack is periodic, with two abrupt interfaces on InGaP₂(001), and has no native oxide, interlayer, hydrogen or fixed charge. Both of the channel's faces end in Ga and In. The insulator has just enough extra anions to take the electrons of the faces' cut bonds. The channel is an unstrained, ordered cell of eight atoms, and not a random alloy. The insulator was melted and quenched between the faces by the learned potential PET-MAD, with every mass set to 25 u, under restraints that keep the channel whole, its back bonds free of anions, the anions apart and the film unpolarised. Then r²SCAN relaxed it for up to about eight steps at one k-point, with the channel's inner planes held, and lined up the two sides by the potentials at their atoms. The insulator's edges are medians over 6 cells of the glass alone, which PET-MAD quenched and r²SCAN relaxed. They are from PBE0 with 1/ε∞ of exact exchange, in one snapshot of PET-MAD's zero-point and 300 K vibrations. The channel's edges are HSE06's at r²SCAN's lattice, with the valence edge raised as spin–orbit coupling raises r²SCAN's. The code is our DFT code, but for the channel's lattice and spin–orbit shift and the glass's ε∞, which are VASP's.", "check_against_measurements": {"summary": "This method failed its check, against internal photoemission from one group on 12 channels and photoemission from seven groups on silicon. Between channels, a change in the insulator's conduction edge over the channel's valence edge was 0.68 eV off (root mean square), where 0.5 was allowed and predicting no change gives 0.70. A change of insulator was 0.69 eV off for electrons, against 0.64, and 0.87 for holes, against 0.92. Without silica, both were about twice as far off as predicting no change. Against internal photoemission, the conduction edges of insulators other than silica lay 0.5 eV too low on silicon, on average, and 0.5 eV too high on germanium. Barriers for holes were 0.7 eV too high on average, and Al₂O₃'s and HfO₂'s on silicon 0.9 to 2.3 eV too high. Nine of the alloy channels weren't compared, SiGe among them. The channel's gap, which the barrier for electrons subtracts, is unchecked, as are the density, the permittivity and the bonds.", "properties": {}}, "caveats": ["The potential feels no long-range field, and it sets where the ions near the interface end up, and so the interface's dipole. Melting eight pairs again in r²SCAN moved their mean barriers by up to 0.7 eV, and the standard errors leave that out.", "A stack has a gap if r²SCAN gives it over 0.3 eV at its one k-point. The others are averaged in, and the mean is unsound if they are the majority.", "By our own rule, a cell is partly crystallised if its cations' strongest Bragg peak is over half a perfect crystal's. Glassy ones have 0.15 to 0.4 of it, and some lie between.", "The hybrid's gaps of these glasses can miss those of real films by about 2 eV either way. Silica's is 9.9 eV against a measured 8.9 (Afanas'ev and Stesmans, 2000)."], "this_stack": {"electron_barrier_ev": 2.338, "hole_barrier_ev": 3.171, "r2scan_gap_at_one_k_point_ev": 1.643}, "mean_of_all_stacks": {"electron_barrier_ev": 2.255, "hole_barrier_ev": 3.254, "percent_with_a_gap": 100.0}, "partly_crystallised": false, "strongest_bragg_peak_of_the_cations": 0.149, "mean_atom_of_the_channel_faces": {"bonds_to_insulator_anions": 2.312, "bonds_to_insulator_cations": 0.375, "bonds_along_the_face": 0.0, "share_with_under_four_bonds": 0.0}, "largest_force_left_ev_angstrom": 0.213, "quench_ps": 13.8, "structure_from_learned_potential": {"lattice_angstrom": [[11.355, 0.0, 0.0], [0.0, 11.355, 0.0], [0.0, 0.0, 30.905]], "sites_fractional": [["Ga", 0.9583, 0.9758, 0.4541], ["In", 0.2779, 0.251, 0.46], ["Ga", 0.0312, 0.5144, 0.4491], ["In", 0.2379, 0.7628, 0.4584], ["Ga", 0.5151, 0.0147, 0.4612], ["In", 0.728, 0.2319, 0.4522], ["Ga", 0.4964, 0.5089, 0.4627], ["In", 0.7336, 0.7294, 0.4824], ["P", 0.1263, 0.3617, 0.4123], ["P", 0.394, 0.1215, 0.4115], ["P", 0.1029, 0.8779, 0.4106], ["P", 0.3894, 0.6407, 0.4161], ["P", 0.6087, 0.3796, 0.4116], ["P", 0.8789, 0.1238, 0.4106], ["P", 0.6209, 0.8649, 0.4213], ["P", 0.8824, 0.6302, 0.4187], ["Ga", 0.0012, 0.2495, 0.3664], ["In", 0.2491, 0.0004, 0.3676], ["Ga", 0.9941, 0.7453, 0.3674], ["In", 0.2569, 0.5046, 0.3689], ["Ga", 0.5009, 0.2524, 0.3662], ["In", 0.7417, 0.9894, 0.3681], ["Ga", 0.5051, 0.7571, 0.3693], ["In", 0.754, 0.5026, 0.3695], ["P", 0.1144, 0.125, 0.3215], ["P", 0.3856, 0.375, 0.3215], ["P", 0.1144, 0.625, 0.3215], ["P", 0.3856, 0.875, 0.3215], ["P", 0.6144, 0.125, 0.3215], ["P", 0.8856, 0.375, 0.3215], ["P", 0.6144, 0.625, 0.3215], ["P", 0.8856, 0.875, 0.3215], ["Ga", 0.0, 0.0, 0.2756], ["In", 0.25, 0.25, 0.2756], ["Ga", 0.0, 0.5, 0.2756], ["In", 0.25, 0.75, 0.2756], ["Ga", 0.5, 0.0, 0.2756], ["In", 0.75, 0.25, 0.2756], ["Ga", 0.5, 0.5, 0.2756], ["In", 0.75, 0.75, 0.2756], ["P", 0.1144, 0.375, 0.2296], ["P", 0.3856, 0.125, 0.2296], ["P", 0.1144, 0.875, 0.2296], ["P", 0.3856, 0.625, 0.2296], ["P", 0.6144, 0.375, 0.2296], ["P", 0.8856, 0.125, 0.2296], ["P", 0.6144, 0.875, 0.2296], ["P", 0.8856, 0.625, 0.2296], ["Ga", 0.0, 0.25, 0.1837], ["In", 0.25, 0.0, 0.1837], ["Ga", 0.0, 0.75, 0.1837], ["In", 0.25, 0.5, 0.1837], ["Ga", 0.5, 0.25, 0.1837], ["In", 0.75, 0.0, 0.1837], ["Ga", 0.5, 0.75, 0.1837], ["In", 0.75, 0.5, 0.1837], ["P", 0.1144, 0.125, 0.1378], ["P", 0.3856, 0.375, 0.1378], ["P", 0.1144, 0.625, 0.1378], ["P", 0.3856, 0.875, 0.1378], ["P", 0.6144, 0.125, 0.1378], ["P", 0.8856, 0.375, 0.1378], ["P", 0.6144, 0.625, 0.1378], ["P", 0.8856, 0.875, 0.1378], ["Ga", 0.0011, 0.9908, 0.0905], ["In", 0.259, 0.243, 0.0927], ["Ga", 0.0023, 0.5025, 0.0931], ["In", 0.2561, 0.7461, 0.0915], ["Ga", 0.504, 0.9954, 0.0925], ["In", 0.7511, 0.2508, 0.0923], ["Ga", 0.5068, 0.4988, 0.0924], ["In", 0.7598, 0.7492, 0.0894], ["P", 0.1297, 0.3843, 0.0525], ["P", 0.3996, 0.1233, 0.0443], ["P", 0.1209, 0.8622, 0.0425], ["P", 0.4016, 0.628, 0.0462], ["P", 0.6336, 0.3904, 0.046], ["P", 0.8866, 0.1237, 0.0457], ["P", 0.6311, 0.8917, 0.0449], ["P", 0.9075, 0.6269, 0.0422], ["Ga", 0.008, 0.2645, 0.0117], ["In", 0.2364, 0.0179, 0.0049], ["Ga", 0.0576, 0.7011, 0.9914], ["In", 0.2758, 0.486, 0.004], ["Ga", 0.5129, 0.2685, 0.0047], ["In", 0.7273, 0.0596, 0.994], ["Ga", 0.5435, 0.7395, 0.0057], ["In", 0.7758, 0.509, 0.9933], ["Al", 0.5666, 0.2116, 0.5396], ["O", 0.7971, 0.0286, 0.7593], ["Al", 0.0319, 0.9019, 0.6287], ["Al", 0.8203, 0.6567, 0.7575], ["O", 0.907, 0.3604, 0.9812], ["Al", 0.1458, 0.336, 0.8849], ["O", 0.0341, 0.2587, 0.9172], ["Al", 0.4956, 0.9321, 0.8322], ["O", 0.8466, 0.5181, 0.7833], ["O", 0.8318, 0.9329, 0.8373], ["O", 0.9456, 0.755, 0.7648], ["Al", 0.0497, 0.7013, 0.8022], ["Al", 0.183, 0.7944, 0.5669], ["Al", 0.139, 0.0052, 0.5293], ["O", 0.0059, 0.4343, 0.8748], ["O", 0.1768, 0.7877, 0.8045], ["O", 0.1794, 0.8583, 0.5117], ["Al", 0.6388, 0.0103, 0.7449], ["O", 0.5961, 0.1671, 0.7648], ["O", 0.7994, 0.2848, 0.7932], ["O", 0.3799, 0.4579, 0.778], ["O", 0.1464, 0.6351, 0.565], ["Al", 0.2184, 0.4765, 0.8013], ["O", 0.3657, 0.2075, 0.7524], ["Al", 0.1254, 0.1371, 0.9328], ["O", 0.4927, 0.6383, 0.6026], ["Al", 0.9643, 0.0078, 0.8474], ["O", 0.6103, 0.2304, 0.6723], ["O", 0.4061, 0.1403, 0.6351], ["O", 0.6425, 0.4163, 0.7404], ["O", 0.8703, 0.0551, 0.8987], ["Al", 0.1294, 0.6266, 0.6244], ["Al", 0.6413, 0.8669, 0.5796], ["Al", 0.9384, 0.5225, 0.8331], ["O", 0.7557, 0.5973, 0.6225], ["Al", 0.7106, 0.4441, 0.5221], ["O", 0.0917, 0.9369, 0.8645], ["Al", 0.8063, 0.396, 0.7471], ["O", 0.415, 0.2338, 0.5502], ["O", 0.7433, 0.4061, 0.6613], ["O", 0.7898, 0.5559, 0.8589], ["O", 0.8867, 0.5504, 0.9374], ["Al", 0.761, 0.9339, 0.8901], ["O", 0.017, 0.277, 0.5694], ["O", 0.6864, 0.8655, 0.7195], ["Al", 0.8377, 0.1927, 0.873], ["Al", 0.9019, 0.8851, 0.5372], ["Al", 0.6176, 0.6463, 0.6375], ["O", 0.5961, 0.7717, 0.5376], ["Al", 0.3316, 0.0983, 0.7891], ["O", 0.7891, 0.7749, 0.8956], ["O", 0.4039, 0.3745, 0.4793], ["O", 0.8989, 0.8811, 0.6542], ["Al", 0.1582, 0.5273, 0.5248], ["O", 0.5678, 0.6407, 0.7713], ["Al", 0.2519, 0.5879, 0.9093], ["O", 0.5336, 0.5402, 0.6689], ["O", 0.8546, 0.731, 0.5474], ["O", 0.4975, 0.7899, 0.9482], ["O", 0.418, 0.9662, 0.5028], ["O", 0.8535, 0.8727, 0.4818], ["O", 0.7511, 0.7556, 0.7967], ["O", 0.2529, 0.9904, 0.5747], ["O", 0.6574, 0.556, 0.4878], ["O", 0.4118, 0.4086, 0.6014], ["O", 0.7967, 0.3159, 0.9043], ["O", 0.4445, 0.7997, 0.7143], ["O", 0.2251, 0.7442, 0.8975], ["Al", 0.381, 0.134, 0.8899], ["O", 0.9916, 0.0222, 0.5104], ["Al", 0.7668, 0.2536, 0.6646], ["Al", 0.9255, 0.392, 0.9243], ["Al", 0.3335, 0.3568, 0.7378], ["O", 0.6295, 0.6246, 0.9735], ["O", 0.6578, 0.797, 0.6311], ["Al", 0.3704, 0.2612, 0.6041], ["Al", 0.7238, 0.7038, 0.8497], ["O", 0.5906, 0.4262, 0.9139], ["O", 0.0332, 0.8888, 0.5703], ["O", 0.1395, 0.7839, 0.6264], ["O", 0.3476, 0.7829, 0.5602], ["Al", 0.3723, 0.932, 0.7107], ["O", 0.5959, 0.4074, 0.8223], ["Al", 0.4671, 0.6865, 0.5503], ["Al", 0.5934, 0.4019, 0.6846], ["O", 0.129, 0.1691, 0.9888], ["O", 0.8326, 0.4814, 0.5565], ["O", 0.5851, 0.3682, 0.5372], ["Al", 0.6516, 0.4896, 0.8671], ["Al", 0.4175, 0.403, 0.9216], ["Al", 0.5008, 0.1959, 0.717], ["O", 0.4053, 0.5666, 0.9254], ["Al", 0.126, 0.8585, 0.9113], ["O", 0.2971, 0.9645, 0.7627], ["O", 0.1724, 0.6011, 0.965], ["O", 0.6077, 0.134, 0.4915], ["O", 0.1738, 0.3366, 0.8274], ["Al", 0.9256, 0.3675, 0.5365], ["O", 0.4028, 0.8189, 0.8419], ["Al", 0.7637, 0.0784, 0.6006], ["Al", 0.5493, 0.0774, 0.6353], ["O", 0.0263, 0.4515, 0.5076], ["Al", 0.5634, 0.7811, 0.7481], ["O", 0.8207, 0.2449, 0.7161], ["O", 0.8589, 0.1833, 0.6244], ["Al", 0.5375, 0.4946, 0.7761], ["Al", 0.4152, 0.403, 0.5378], ["Al", 0.7512, 0.8762, 0.6673], ["Al", 0.8604, 0.889, 0.7829], ["Al", 0.4019, 0.5386, 0.6333], ["Al", 0.9113, 0.6813, 0.9065], ["Al", 0.8709, 0.1686, 0.7613], ["O", 0.418, 0.0739, 0.8363], ["O", 0.0159, 0.2374, 0.7572], ["O", 0.1869, 0.1012, 0.809], ["O", 0.0645, 0.2872, 0.6664], ["O", 0.7757, 0.9535, 0.567], ["O", 0.6245, 0.2037, 0.965], ["Al", 0.1581, 0.9447, 0.7963], ["Al", 0.8486, 0.5338, 0.6676], ["Al", 0.2827, 0.7344, 0.8427], ["O", 0.5932, 0.638, 0.873], ["Al", 0.2452, 0.0647, 0.628], ["O", 0.1604, 0.9839, 0.943], ["Al", 0.0213, 0.2022, 0.6244], ["O", 0.696, 0.0191, 0.6481], ["Al", 0.0519, 0.3501, 0.7158], ["O", 0.6765, 0.1896, 0.8596], ["O", 0.2345, 0.1878, 0.8966], ["O", 0.6869, 0.9585, 0.9426], ["Al", 0.5394, 0.9265, 0.9251], ["O", 0.4274, 0.0272, 0.9262], ["O", 0.9751, 0.5805, 0.6276], ["O", 0.2515, 0.4251, 0.9113], ["O", 0.5078, 0.0394, 0.7043], ["O", 0.2557, 0.5626, 0.645], ["O", 0.5605, 0.9184, 0.7817], ["O", 0.7834, 0.6359, 0.7041], ["O", 0.9287, 0.4479, 0.7106], ["O", 0.011, 0.7725, 0.9384], ["O", 0.9772, 0.6738, 0.8533], ["Al", 0.3927, 0.934, 0.556], ["O", 0.6349, 0.1581, 0.5872], ["Al", 0.5371, 0.6479, 0.9264], ["O", 0.2392, 0.4005, 0.54], ["O", 0.0047, 0.9681, 0.7888], ["O", 0.4451, 0.3438, 0.6991], ["Al", 0.0891, 0.2181, 0.8061], ["O", 0.4645, 0.2632, 0.8981], ["O", 0.2198, 0.2183, 0.6035], ["Al", 0.628, 0.2689, 0.9105], ["O", 0.0794, 0.055, 0.6296], ["O", 0.4016, 0.3639, 0.9776], ["Al", 0.6507, 0.2591, 0.8076], ["O", 0.1864, 0.1579, 0.5121], ["O", 0.6055, 0.9173, 0.8721], ["O", 0.1601, 0.5995, 0.4745], ["O", 0.0765, 0.549, 0.7969], ["O", 0.2683, 0.5783, 0.8457], ["Al", 0.8659, 0.6152, 0.5845], ["O", 0.805, 0.3223, 0.5045], ["O", 0.9608, 0.1662, 0.8359], ["O", 0.2774, 0.9739, 0.6707], ["O", 0.5159, 0.9599, 0.5915], ["O", 0.4304, 0.5599, 0.5212], ["Al", 0.1682, 0.2655, 0.5524], ["O", 0.1867, 0.3978, 0.742]]}, "structure_after_r2scan": {"lattice_angstrom": [[11.355, 0.0, 0.0], [0.0, 11.355, 0.0], [0.0, 0.0, 30.905]], "sites_fractional": [["Ga", 0.9512, 0.9741, 0.4557], ["In", 0.273, 0.2514, 0.4631], ["Ga", 0.0275, 0.5132, 0.4493], ["In", 0.2324, 0.7619, 0.4604], ["Ga", 0.5078, 0.0143, 0.4632], ["In", 0.7209, 0.2302, 0.4532], ["Ga", 0.4907, 0.5098, 0.4658], ["In", 0.7252, 0.7294, 0.4855], ["P", 0.1241, 0.3606, 0.4128], ["P", 0.3896, 0.1229, 0.4128], ["P", 0.0986, 0.8774, 0.4117], ["P", 0.3866, 0.6413, 0.418], ["P", 0.604, 0.3797, 0.4123], ["P", 0.8758, 0.1245, 0.4117], ["P", 0.6154, 0.8644, 0.4229], ["P", 0.879, 0.6308, 0.4195], ["Ga", 0.9997, 0.2485, 0.3668], ["In", 0.2472, 0.9989, 0.3686], ["Ga", 0.9923, 0.7439, 0.368], ["In", 0.2561, 0.5038, 0.3702], ["Ga", 0.4994, 0.2513, 0.3669], ["In", 0.74, 0.9877, 0.3694], ["Ga", 0.5031, 0.7556, 0.3701], ["In", 0.7525, 0.5007, 0.3703], ["P", 0.1144, 0.125, 0.3215], ["P", 0.3856, 0.375, 0.3215], ["P", 0.1144, 0.625, 0.3215], ["P", 0.3856, 0.875, 0.3215], ["P", 0.6144, 0.125, 0.3215], ["P", 0.8856, 0.375, 0.3215], ["P", 0.6144, 0.625, 0.3215], ["P", 0.8856, 0.875, 0.3215], ["Ga", 0.0, 0.0, 0.2756], ["In", 0.25, 0.25, 0.2756], ["Ga", 0.0, 0.5, 0.2756], ["In", 0.25, 0.75, 0.2756], ["Ga", 0.5, 0.0, 0.2756], ["In", 0.75, 0.25, 0.2756], ["Ga", 0.5, 0.5, 0.2756], ["In", 0.75, 0.75, 0.2756], ["P", 0.1144, 0.375, 0.2296], ["P", 0.3856, 0.125, 0.2296], ["P", 0.1144, 0.875, 0.2296], ["P", 0.3856, 0.625, 0.2296], ["P", 0.6144, 0.375, 0.2296], ["P", 0.8856, 0.125, 0.2296], ["P", 0.6144, 0.875, 0.2296], ["P", 0.8856, 0.625, 0.2296], ["Ga", 0.0, 0.25, 0.1837], ["In", 0.25, 0.0, 0.1837], ["Ga", 0.0, 0.75, 0.1837], ["In", 0.25, 0.5, 0.1837], ["Ga", 0.5, 0.25, 0.1837], ["In", 0.75, 0.0, 0.1837], ["Ga", 0.5, 0.75, 0.1837], ["In", 0.75, 0.5, 0.1837], ["P", 0.1144, 0.125, 0.1378], ["P", 0.3856, 0.375, 0.1378], ["P", 0.1144, 0.625, 0.1378], ["P", 0.3856, 0.875, 0.1378], ["P", 0.6144, 0.125, 0.1378], ["P", 0.8856, 0.375, 0.1378], ["P", 0.6144, 0.625, 0.1378], ["P", 0.8856, 0.875, 0.1378], ["Ga", 0.9992, 0.992, 0.0877], ["In", 0.2545, 0.2453, 0.0919], ["Ga", 0.0007, 0.5021, 0.092], ["In", 0.248, 0.7528, 0.0905], ["Ga", 0.4993, 0.9981, 0.0921], ["In", 0.7506, 0.2504, 0.0912], ["Ga", 0.5024, 0.5, 0.0925], ["In", 0.7569, 0.7512, 0.0895], ["P", 0.1228, 0.381, 0.0495], ["P", 0.3872, 0.1193, 0.043], ["P", 0.1209, 0.8664, 0.0363], ["P", 0.3882, 0.6246, 0.0469], ["P", 0.6229, 0.3858, 0.0452], ["P", 0.8786, 0.1217, 0.0417], ["P", 0.6221, 0.8884, 0.0442], ["P", 0.9004, 0.6283, 0.041], ["Ga", 0.0042, 0.26, 0.0069], ["In", 0.2421, 0.0151, 0.9908], ["Ga", 0.0441, 0.7059, 0.9878], ["In", 0.2618, 0.4916, 0.0], ["Ga", 0.4955, 0.2655, 0.0046], ["In", 0.7097, 0.0527, 0.9923], ["Ga", 0.5241, 0.738, 0.007], ["In", 0.7539, 0.5157, 0.9958], ["Al", 0.556, 0.2107, 0.5411], ["O", 0.7617, 0.0509, 0.7656], ["Al", 0.0264, 0.902, 0.63], ["Al", 0.7621, 0.6542, 0.7549], ["O", 0.9142, 0.3655, 0.9768], ["Al", 0.1106, 0.3225, 0.8834], ["O", 0.9912, 0.2167, 0.9028], ["Al", 0.4608, 0.9258, 0.8309], ["O", 0.8066, 0.5211, 0.7808], ["O", 0.7913, 0.9037, 0.8286], ["O", 0.8881, 0.7448, 0.7654], ["Al", 0.0039, 0.6881, 0.7985], ["Al", 0.1733, 0.7907, 0.5682], ["Al", 0.1297, 0.0032, 0.5315], ["O", 0.9708, 0.4252, 0.8757], ["O", 0.1387, 0.7675, 0.7981], ["O", 0.1701, 0.8564, 0.5131], ["Al", 0.6159, 0.0078, 0.7473], ["O", 0.5581, 0.1644, 0.767], ["O", 0.7664, 0.2967, 0.7952], ["O", 0.3377, 0.4112, 0.7818], ["O", 0.1322, 0.6325, 0.5658], ["Al", 0.1803, 0.4579, 0.7985], ["O", 0.3259, 0.1835, 0.7464], ["Al", 0.0932, 0.1152, 0.9253], ["O", 0.4829, 0.6472, 0.6096], ["Al", 0.9217, 0.9863, 0.8389], ["O", 0.5857, 0.2217, 0.6738], ["O", 0.3923, 0.1359, 0.6365], ["O", 0.6052, 0.4115, 0.7419], ["O", 0.8433, 0.0292, 0.8914], ["Al", 0.1121, 0.6237, 0.6255], ["Al", 0.6325, 0.8602, 0.5848], ["Al", 0.8982, 0.51, 0.8311], ["O", 0.7334, 0.5906, 0.6208], ["Al", 0.7028, 0.4422, 0.5235], ["O", 0.0556, 0.919, 0.8551], ["Al", 0.7676, 0.3966, 0.7471], ["O", 0.4052, 0.2354, 0.5523], ["O", 0.7127, 0.3999, 0.6618], ["O", 0.7498, 0.5375, 0.8573], ["O", 0.8438, 0.5535, 0.936], ["Al", 0.7228, 0.9235, 0.8841], ["O", 0.0063, 0.2735, 0.5701], ["O", 0.7155, 0.8795, 0.7257], ["Al", 0.8353, 0.1831, 0.878], ["Al", 0.8923, 0.8854, 0.5391], ["Al", 0.6095, 0.6462, 0.6493], ["O", 0.5884, 0.769, 0.5413], ["Al", 0.296, 0.083, 0.787], ["O", 0.7503, 0.7657, 0.8926], ["O", 0.3985, 0.3764, 0.4814], ["O", 0.8951, 0.8826, 0.6561], ["Al", 0.1486, 0.525, 0.5257], ["O", 0.465, 0.6076, 0.7801], ["Al", 0.2252, 0.5776, 0.9044], ["O", 0.5099, 0.5341, 0.6727], ["O", 0.8439, 0.7307, 0.5486], ["O", 0.4686, 0.7842, 0.9497], ["O", 0.4128, 0.9649, 0.5054], ["O", 0.8456, 0.872, 0.4833], ["O", 0.6595, 0.7164, 0.7932], ["O", 0.2442, 0.9891, 0.5762], ["O", 0.6513, 0.5544, 0.4887], ["O", 0.4014, 0.4103, 0.6031], ["O", 0.7704, 0.3019, 0.9082], ["O", 0.4356, 0.7913, 0.7209], ["O", 0.2072, 0.7368, 0.8882], ["Al", 0.3492, 0.1242, 0.8901], ["O", 0.9826, 0.0214, 0.5119], ["Al", 0.743, 0.2484, 0.6662], ["Al", 0.8832, 0.4031, 0.9232], ["Al", 0.2943, 0.3354, 0.7353], ["O", 0.6032, 0.6203, 0.9744], ["O", 0.6537, 0.7971, 0.6372], ["Al", 0.361, 0.2618, 0.6068], ["Al", 0.6844, 0.6861, 0.8483], ["O", 0.5603, 0.4123, 0.9144], ["O", 0.0249, 0.8895, 0.5715], ["O", 0.1287, 0.7805, 0.6272], ["O", 0.3373, 0.7801, 0.5615], ["Al", 0.3569, 0.9179, 0.7115], ["O", 0.5556, 0.3875, 0.8247], ["Al", 0.4605, 0.6846, 0.5559], ["Al", 0.5629, 0.3938, 0.686], ["O", 0.1128, 0.1593, 0.9795], ["O", 0.8266, 0.4809, 0.5564], ["O", 0.5775, 0.3665, 0.5387], ["Al", 0.6094, 0.4782, 0.8667], ["Al", 0.3895, 0.3884, 0.921], ["Al", 0.4716, 0.1849, 0.7171], ["O", 0.3749, 0.5546, 0.9255], ["Al", 0.0994, 0.8441, 0.9023], ["O", 0.268, 0.9467, 0.7619], ["O", 0.1534, 0.6028, 0.9606], ["O", 0.5989, 0.1353, 0.4925], ["O", 0.1323, 0.323, 0.8263], ["Al", 0.9179, 0.3657, 0.5368], ["O", 0.3848, 0.7939, 0.8228], ["Al", 0.7498, 0.0774, 0.6016], ["Al", 0.5357, 0.0722, 0.6387], ["O", 0.0195, 0.447, 0.5071], ["Al", 0.4954, 0.7542, 0.7712], ["O", 0.7918, 0.2495, 0.7185], ["O", 0.842, 0.1836, 0.6259], ["Al", 0.4873, 0.4629, 0.779], ["Al", 0.4074, 0.4035, 0.5405], ["Al", 0.749, 0.883, 0.6701], ["Al", 0.8247, 0.8976, 0.7699], ["Al", 0.3877, 0.5416, 0.6356], ["Al", 0.8772, 0.68, 0.9043], ["Al", 0.8418, 0.1807, 0.7666], ["O", 0.376, 0.0581, 0.837], ["O", 0.9866, 0.2411, 0.7562], ["O", 0.1509, 0.0862, 0.8051], ["O", 0.0392, 0.2926, 0.6659], ["O", 0.7649, 0.9502, 0.5696], ["O", 0.6017, 0.194, 0.965], ["Al", 0.122, 0.9279, 0.7927], ["Al", 0.8183, 0.527, 0.6663], ["Al", 0.2569, 0.7137, 0.8323], ["O", 0.5566, 0.6269, 0.875], ["Al", 0.2364, 0.0631, 0.6294], ["O", 0.1345, 0.9669, 0.9345], ["Al", 0.004, 0.201, 0.6253], ["O", 0.6865, 0.0205, 0.6501], ["Al", 0.0167, 0.3531, 0.7151], ["O", 0.6569, 0.177, 0.8612], ["O", 0.2054, 0.1796, 0.894], ["O", 0.6583, 0.9577, 0.9395], ["Al", 0.5086, 0.9225, 0.9275], ["O", 0.3855, 0.0168, 0.9303], ["O", 0.9559, 0.5816, 0.6291], ["O", 0.2195, 0.413, 0.9093], ["O", 0.4935, 0.0278, 0.7043], ["O", 0.239, 0.5597, 0.6451], ["O", 0.5377, 0.918, 0.7834], ["O", 0.7277, 0.6275, 0.7002], ["O", 0.8949, 0.4519, 0.71], ["O", 0.9874, 0.7637, 0.9329], ["O", 0.9346, 0.6625, 0.8506], ["Al", 0.3844, 0.9307, 0.5585], ["O", 0.6204, 0.154, 0.5885], ["Al", 0.5062, 0.6394, 0.9287], ["O", 0.2302, 0.3983, 0.5407], ["O", 0.9716, 0.9552, 0.7803], ["O", 0.414, 0.3321, 0.6991], ["Al", 0.0558, 0.2038, 0.8039], ["O", 0.438, 0.247, 0.8988], ["O", 0.2106, 0.2192, 0.6055], ["Al", 0.6057, 0.2561, 0.9104], ["O", 0.0695, 0.0567, 0.6305], ["O", 0.3803, 0.3571, 0.9774], ["Al", 0.6242, 0.2467, 0.8104], ["O", 0.178, 0.1555, 0.5141], ["O", 0.5605, 0.9094, 0.8731], ["O", 0.1552, 0.5975, 0.4754], ["O", 0.0358, 0.5343, 0.7961], ["O", 0.2355, 0.5611, 0.8416], ["Al", 0.8498, 0.6145, 0.5857], ["O", 0.7965, 0.3204, 0.5053], ["O", 0.918, 0.1477, 0.8267], ["O", 0.2664, 0.9643, 0.6705], ["O", 0.5054, 0.9527, 0.5956], ["O", 0.4261, 0.5597, 0.5251], ["Al", 0.1591, 0.2638, 0.5544], ["O", 0.1536, 0.3966, 0.7396]]}, "definitions": "The barrier for holes is the channel's valence edge less the insulator's, and that for electrons is the insulator's conduction edge less the channel's. By our own rule, the glass's valence edge passes over one filled level for every 20 anions, which in oxides usually puts it 0.2 to 0.7 eV under the highest, and with nitrogen can put it further. Its conduction edge passes over up to as many empty levels that are spread over fewer than ten atoms.", "run_times": ["r²SCAN and HSE06 on the channel's crystal in our DFT code (8 atoms): 85 s on 16 vCPUs (Intel Xeon).", "melt, quench and vibrations of the glass with PET-MAD, 6 runs (125 atoms): 1,840 to 2,189 s each on 4 vCPUs (Intel Xeon).", "r²SCAN relaxation of the glass in our DFT code, 6 runs (125 atoms): 111 to 282 s each on 16 vCPUs (AMD EPYC, Intel Xeon).", "levels of the glass in our DFT code, once with HSE06 and twice with dielectric-dependent PBE0, 6 runs (125 atoms): 141 to 354 s each on 16 vCPUs (AMD EPYC, Intel Xeon).", "melt and quench of the insulator on the channel with PET-MAD, 10 runs (255 atoms): 770 to 1,916 s each on 16 vCPUs (AMD EPYC, Intel Xeon).", "r²SCAN relaxation of the stack in our DFT code, 10 runs (255 atoms): 123 to 372 s each on 16 vCPUs (AMD EPYC)."]}